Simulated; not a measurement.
{"formula": "NaNiO2", "space_group": "C2/m", "property": "relaxed structure and ground state", "method": {"name": "HSEsol", "program": "dft", "in_general": "The crystal is relaxed with density functional theory in a plane-wave PAW code, using HSEsol, a hybrid of PBEsol with a quarter of exact exchange at short range, with spin. DFT starts from a learned potential's guess (PET-MAD or PET-OMat) where that lies near the starting structure, and from the starting structure too where the guess goes far. A few collinear magnetic orders are tried wherever a moment survives, and the relaxation keeps the starting symmetry unless such an order lowers it. All this is at 0 K, for perfectly ordered crystals, without zero-point energy, spin–orbit coupling, a Hubbard U or long-range dispersion forces. Here r²SCAN relaxes each crystal first and searches its magnetic orders. HSEsol then relaxes it again on a coarser k-mesh, and its energy is corrected to the usual mesh by the change that r²SCAN shows between the two. In HSE06, where we tested it, that leaves an error of about 2 meV per atom in an insulator, and up to 20 in a metal. Where both functionals give a crystal no moments and a gap of over 0.15 eV, and r²SCAN shows that the coarser mesh displaces its structure, that is corrected in the same way.", "caveats": ["Elemental Ni's magnetic order and energy are in doubt, since its d orbitals have several states. In our tests in HSE06, a ferromagnet of lower symmetry lay 0.05 eV per atom below the cubic one that was compared.", "HSEsol keeps HSE06's screening length, which HSE06's authors chose partly by its agreement with 13 solids' measured band gaps, and this crystal may have been among them."]}, "notes": ["Elemental Ni's magnetic order and energy are in doubt, since its d orbitals have several states. In our tests in HSE06, a ferromagnet of lower symmetry lay 0.05 eV per atom below the cubic one that was compared."], "values": {"volume_Å3_per_atom": 9.48, "density_g_per_cm3": 4.98, "formation_energy_eV_per_atom": -1.402, "band_gap_eV": 2.05, "least_direct_gap_eV": 2.5, "magnetic_order": "ferromagnetic", "net_spin_moment_μB_per_formula_unit": 1.0, "largest_atomic_spin_moment_μB": 0.83}, "structure": {"cell": {"a": 5.268, "b": 2.783, "c": 5.53, "beta": 110.72}, "sites": [["Na", "2a", 0, 0, 0], ["Ni", "2d", 0, 0.5, 0.5], ["O", "4i", 0.212, 0, 0.6945]], "relaxed_in": "HSEsol", "starting_structure": "a measured one from the Crystallography Open Database", "before_relaxation": {"space_group": "C2/m", "cell": {"a": 5.33, "b": 2.86, "c": 5.59, "beta": 110.5}, "sites": [["Na", "2a", 0, 0, 0], ["Ni", "2d", 0, 0.5, 0.5], ["O", "4i", 0.222, 0, 0.705]]}}, "measured": ["Measured at an unlisted temperature: a = 5.330 Å, b = 2.860 Å, c = 5.590 Å and β = 110.50° (Dyer et al., Journal of the American Chemical Society 76, 1499, 1954; COD 4124638). The relaxed volume is 5.0% smaller. In the measured cell, the relaxed fractional coordinates put every atom within 0.07 Å of its measured place."], "notes_on_the_results": {"notes": ["Relaxed NaNiO₂: space group C2/m, 4 atoms in the primitive cell, 9.48 Å³ per atom, 4.98 g/cm³", "Neighbours: Na has 6 O (4 at 2.30 and 2 at 2.33 Å) [NaO₆ octahedron, angles 75 to 105°]. Ni has 6 O (4 at 1.87 and 2 at 2.15 Å) [NiO₆ octahedron, uneven bonds, angles 84 to 96°]. O has 3 Ni (2 at 1.87 and 1 at 2.15 Å, the nearest two 96° apart) and 3 Na (2 at 2.30 and 1 at 2.33 Å). The shortest Na–Na distance is 2.78 Å, Ni–Ni 2.78 Å and Na–Ni 3.07 Å.", "Formation energy: −1.402 eV per atom, from bcc Na (space group Im-3m), ferromagnetic fcc Ni (space group Fm-3m) and O₂ molecules.", "Magnetism: undecided, since HSEsol can't rank its best parallel and opposed orders. The results here are for the one that is ferromagnetic, with a net moment of 1.00 μB per formula unit (μ₀M = 0.307 T). The moments within atomic spheres, whose radii are about 0.4 of each atom's shortest bond and so grow with it, are Ni 0.83, O 0.06 μB. r²SCAN searched the magnetic orders from 12 collinear starts, and its best with opposed spins was then relaxed in HSEsol, as were parallel spins. In HSEsol it lies 0.7 meV per Ni below them, which is too little to rank them. In r²SCAN itself, the best order with opposed spins lies 0.3 meV per Ni below parallel spins.", "r²SCAN had relaxed the crystal to 9.77 Å³ per atom.", "Band gap (HSEsol): 2.05 eV, indirect, from the zone-boundary point k = (0, 0, 0.5) to a point near k = (0, 0.29, 0.5). Both edges belong to the majority spin. The least direct gap within one spin is 2.50 eV, at a point near k = (0, 0.25, 0.5). On this structure r²SCAN's gap is 0.27 eV, and its least direct gap within one spin is 0.72 eV. Here k is in the reciprocal axes of the conventional cell."]}, "run_times": {"this_calculation": ["r²SCAN single point, 20 runs: from 5 s (4 atoms, 256 k-points, spin-polarised) to 17 s (16 atoms, 96 k-points, spin-polarised, light settings) on 4 vCPUs, summing to 3.5 min.", "r²SCAN single point, 5 runs (spin-polarised): from 4 s (16 atoms, 96 k-points, light settings) to 11 s (16 atoms, 252 k-points) on 16 vCPUs (AMD EPYC), summing to 34 s.", "r²SCAN relaxation, 2 runs (spin-polarised): 12 s (4 atoms, 500 k-points, 7 steps) and 13 s (16 atoms, 288 k-points, 5 steps) on 16 vCPUs (AMD EPYC).", "HSEsol single point, 4 runs (spin-polarised): from 65 s (4 atoms, 256 k-points) to 5.9 min (16 atoms, 64 k-points) on 16 vCPUs, summing to 14 min.", "PBEsol+U single point, 4 runs (spin-polarised): from 3 s (4 atoms, 64 k-points) to 5 s (16 atoms, 20 k-points) on 4 vCPUs (AMD EPYC), summing to 15 s.", "PBEsol+U search for the lowest filling of the orbitals, 2 runs (spin-polarised, light settings): 1 s (4 atoms, 64 k-points) and 4 s (16 atoms, 20 k-points) on 4 vCPUs (AMD EPYC).", "HSEsol relaxation, 2 runs (spin-polarised, 5 steps): 2.6 min (4 atoms, 256 k-points) and 12 min (16 atoms, 64 k-points) on 16 vCPUs.", "r²SCAN single point with band energies (4 atoms, 980 k-points, bands at 856 k-points, spin-polarised): 13 s on 16 vCPUs (AMD EPYC).", "r²SCAN single point with band energies, 2 runs (4 atoms, 980 k-points, spin-polarised): 8 s (bands at 28 k-points) and 8 s (bands at 15 k-points) on 4 vCPUs (AMD EPYC).", "HSEsol single point with band energies (4 atoms, 192 k-points, bands at 5 k-points, spin-polarised): 23 s on 16 vCPUs (AMD EPYC).", "Together these used 8.4 vCPU-hours."]}}